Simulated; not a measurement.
{"material": "3 layers of WS₂, stacked as AbA BcB AbA", "series": ["3 layers of WS₂: the stacking changes", "WS₂ in alternating (ABA) stacking: the number of layers changes"], "method": "Plane-wave PAW DFT in VASP, with static nuclei and a dipole correction, for a free-standing stack. It's relaxed in r²SCAN+rVV10 at 380 eV and 12×12 k-points, and again in each of rev-vdW-DF2, optB86b-vdW and LDA, on that method's own lattice. The lattice is the lone layer's. HSE06-D3(BJ) gives single points on the r²SCAN+rVV10 structures, at 350 eV and 9×9 k-points. Levels are generalised Kohn–Sham ones, on the mesh and the lines of symmetry, or for HSE06 on its mesh and at the main method's edges and valleys. Spin–orbit coupling is left out unless it's named, and starts with spin were tried in r²SCAN+rVV10. Each layer's type of structure is assumed, and it may never have been made in that form. The stacking is chosen, and keeps its threefold symmetry. It needn't be the lowest. The FFT grids are set by hand, so that compared runs share them, and VASP warns wherever one is under its accurate size.", "definitions": "A stacking's letters are its planes' sites from the bottom, with capitals for the anions and a space between layers. Two layers are parallel if the sites run the same way from the first plane of each to its second. The binding energy is against the layers alone on the same lattice, per area of one interface, and a spacing is between the facing planes of atoms. The potential's step is the electrostatic potential in the vacuum above less that below, and so is positive where the dipole points up. An electron's vacuum level is that much higher below than above. The polarisation is the dipole per area, which is ε₀ times the step. The moved electrons are those that cross the middle of a gap as the layers are put together.", "known_errors": ["Against measurements, r²SCAN+rVV10's mean absolute error, as a share of their mean, is 16% for the steps of BN's and four dichalcogenides' parallel stacks of 2 to 6 layers (chiefly Wang et al., arXiv:2108.07659, and Cao et al., arXiv:2407.20303; 14 values, mostly too low; 18% in changes between like cases, with 13 of 16 the right way; mark met); 0.3% for hexagonal layers' lattice constants, against their bulk crystals' (11 values, mostly too high; 2.2% in changes between like cases, with 53 of 53 the right way; mark met); 1.6% for the distances between layers' middles, against their bulk crystals' (13 values, mostly too high; 3.4% in changes between like cases, with 67 of 67 the right way; mark met). The marks are our own, and were set beforehand.", "r²SCAN+rVV10's steps are 10% off measured ones in bilayers and 20% in thicker stacks, for BN and dichalcogenides. It puts MoS₂'s above those of WS₂, MoSe₂ and WSe₂, where the one study of all four puts it lowest.", "The LDA has no long-range dispersion. Its binding energies in an early sample of bilayers differ from r²SCAN+rVV10's by 34% (144 cases, mostly below, and 50% at worst).", "Band edges and gaps weren't checked against measurements. These methods' gaps, HSE06's included, are usually under a free layer's quasiparticle gap."], "layers": [{"layer": "WS₂", "structure": "trigonal prismatic (H)", "r²SCAN+rVV10": {"own_lattice_constant_A": 3.173, "strain_percent": 0.0, "size_of_its_own_step_V": 0.0}}], "each_layer_against_the_one_below": ["parallel", "parallel"], "lattice_constant_A": {"r²SCAN+rVV10": 3.173, "rev-vdW-DF2": 3.17, "optB86b-vdW": 3.168, "LDA": 3.131}, "binding_energy_meV_per_A2": {"r²SCAN+rVV10": 22.02, "LDA": 12.13}, "spacings_from_the_bottom_A": {"r²SCAN+rVV10": [3.13, 3.13], "rev-vdW-DF2": [3.051, 3.051], "optB86b-vdW": [3.07, 3.07], "LDA": [2.937, 2.937]}, "potential's_step_mV": {"r²SCAN+rVV10": 0.0, "rev-vdW-DF2": 0.0, "optB86b-vdW": 0.0, "LDA": 0.0, "HSE06-D3(BJ)": 0.0}, "methods_agree_on_its_sign": "too small to tell", "polarisation_pC_per_m": {"r²SCAN+rVV10": 0.0, "rev-vdW-DF2": 0.0, "optB86b-vdW": 0.0, "LDA": 0.0, "HSE06-D3(BJ)": 0.0}, "rise_of_the_mean_potential_at_the_atoms_from_each_layer_to_the_next_mV": {"r²SCAN+rVV10": [-46.2, 46.2], "rev-vdW-DF2": [-51.6, 51.6], "rev-vdW-DF2 with spin–orbit coupling": [-50.8, 50.8], "optB86b-vdW": [-48.7, 48.7], "LDA": [-65.4, 65.4], "HSE06": [-41.9, 41.9]}, "electrons_moved_up_across_each_gap_1e12_per_cm2": {"r²SCAN+rVV10": [1.62, -1.62]}, "gap_eV": {"r²SCAN+rVV10": 1.377, "rev-vdW-DF2": 1.215, "rev-vdW-DF2 with spin–orbit coupling": 1.08, "optB86b-vdW": 1.246, "LDA": 1.106, "HSE06": 1.771}, "valence_and_conduction_edges_against_the_vacuum_above_eV": {"r²SCAN+rVV10": [-5.365, -3.988], "rev-vdW-DF2": [-5.389, -4.175], "rev-vdW-DF2 with spin–orbit coupling": [-5.383, -4.303], "optB86b-vdW": [-5.363, -4.117], "LDA": [-5.3, -4.194], "HSE06": [-5.574, -3.804]}, "their_places": {"r²SCAN+rVV10": ["Γ, with 20%, 60% and 20% on the layers from the bottom", "K, with 50%, 0% and 50% on the layers from the bottom"], "rev-vdW-DF2 with spin–orbit coupling": ["Γ, with 20%, 61% and 20% on the layers from the bottom", "0.53 of the way from Γ to K, with 31%, 38% and 31% on the layers from the bottom"], "HSE06": ["Γ, with 20%, 60% and 20% on the layers from the bottom", "K, with 50%, 0% and 50% on the layers from the bottom"]}, "r²SCAN+rVV10_structure": {"cell_A": [[2.7482, -1.5867, 0.0], [2.7482, 1.5867, 0.0], [0.0, 0.0, 30.0]], "fractional_positions": {"S": "0.0000 0.0000 0.2392; 0.0000 0.0000 0.3435; 0.3333 0.3333 0.4478; 0.3333 0.3333 0.5522; 0.0000 0.0000 0.6565; 0.0000 0.0000 0.7608", "W": "0.3333 0.3333 0.2913; 0.6667 0.6667 0.5000; 0.3333 0.3333 0.7087"}}, "run_times": ["r²SCAN+rVV10 relaxation in VASP, 3 runs (3 atoms): 62 to 94 s each on 8 vCPUs (AMD EPYC).", "r²SCAN+rVV10 relaxation in VASP (9 atoms): 252 s on 16 vCPUs (AMD EPYC).", "r²SCAN+rVV10 single point and bands in VASP (9 atoms): 211 s on 16 vCPUs (AMD EPYC).", "rev-vdW-DF2 relaxation in VASP, 3 runs (3 to 9 atoms): 38 to 151 s each on 8 vCPUs (AMD EPYC).", "rev-vdW-DF2 single point and bands in VASP (9 atoms): 153 s on 16 vCPUs (AMD EPYC).", "rev-vdW-DF2 single point and bands with spin–orbit coupling in VASP (9 atoms): 385 s on 32 vCPUs (AMD EPYC).", "optB86b-vdW relaxation in VASP, 3 runs (3 to 9 atoms): 39 to 196 s each on 8 vCPUs (AMD EPYC).", "optB86b-vdW single point and bands in VASP (9 atoms): 142 s on 16 vCPUs (AMD EPYC).", "LDA relaxation in VASP, 3 runs (3 to 9 atoms): 26 to 158 s each on 8 vCPUs (AMD EPYC, Intel Xeon).", "LDA single point and bands in VASP (9 atoms): 1,026 s on 16 vCPUs (AMD EPYC).", "r²SCAN+rVV10 single points with spin in VASP (9 atoms): 422 s on 16 vCPUs (AMD EPYC).", "r²SCAN+rVV10 single points of the layers, together and alone, in VASP (9 atoms): 168 s on 16 vCPUs (AMD EPYC).", "HSE06-D3(BJ) single point in VASP (9 atoms): 3,196 s on 32 vCPUs (Intel Xeon)."]}